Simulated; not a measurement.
{"step": "OH* → H* + O*", "face": "HfSi(210)", "about": "Part of a network of reactions for the thermal atomic layer deposition of HfSi on itself. The slab was cut from the crystal at rev-vdW-DF2's lattice (a = 6.878, b = 3.778, c = 5.234 Å), and is 6.0 Å thick, with its lowest 42% of atoms held and Si outermost. In rev-vdW-DF2 it had the lowest surface energy of 39 endings of 9 low-index faces that aren't polar, each in its smallest cell, at chemical potentials midway between those of the film's equilibria with its two neighbouring solids. In rev-vdW-DF2's tests of this slab with Cl, CO and an adatom, a finer k-mesh than the energies' moved an energy of adsorption by up to 0.004 eV (0.2%), a wider cell (where the site was the same) by 0.009 eV (0.5%), and more held layers by 0.07 eV (4.1%), where the percentages are of those energies' mean size.", "method": "Plane-wave PAW DFT in our DFT code. rev-vdW-DF2 made the structures and vibrations, from starts that learned potentials proposed, and r²SCAN+rVV10, optB88-vdW and RPBE are single points on those structures. optB88-vdW is close kin to rev-vdW-DF2, so their agreement shows little, and RPBE has no dispersion, so it binds large fragments too weakly. A star marks what is adsorbed. Each fragment is alone in its cell on a clean face, where a film that grows is crowded and rough. Energies are electronic, with no zero-point energy unless they say so. The slab is Hf24Si24, with its lowest 20 atoms held, in a cell of 1.07 nm² by 20 Å, with a dipole correction. Its k-mesh is 2×2 shifted for structures and 3×3 for energies, which are extrapolated from a Gaussian smearing of 0.2 eV. Each energy had a search for lower electronic states. rev-vdW-DF2's also tested for a magnet, and the other methods have spin only where it found one. Wavenumbers are with the slab held still, so by the reduced mass the stretch of a bond to one of its atoms is too low, by up to about half where that atom is much the lighter. Reactants and products are each at their lowest found, and apart, from runs that aren't among those timed here. Atoms count as bonded within 1.22 times the sum of their covalent radii plus 0.1 Å, and hollows of different stacking aren't told apart.", "search": "The learned potential PET-MAD began 18 scans and 40 guesses with the bonds half made, and refined the lowest, which it also tried at 24 other places. Another learned potential climbed from 32 copies of the lowest tops. DFT tried 4 of the lowest paths, and a lower one may exist. Moves between sites and conformers are taken to be faster than the step. One calculator jumped between all these structures, which is the likely cause of any warning on its trajectory's energy.", "known_errors": ["Against 15 barriers of small molecules on Ru, Rh, Ir and NiAl, derived from measurements (three are those of functionals that match molecular beams, one of them RPBE), the mean absolute error was 0.41 eV (46% of the mean size) in rev-vdW-DF2, 0.50 (55%) in r²SCAN+rVV10, 0.35 (39%) in optB88-vdW and 0.16 (18%) in RPBE. On average rev-vdW-DF2 put the 7 from the gas 0.56 eV (77%) too low, the 5 splittings on the surface 0.29 eV (31%) too low and the 3 recombinations 0.28 eV (22%) too high. In rev-vdW-DF2, 29 differences between them of over 0.2 eV (0.87 on average) were 58% off, and 86% had the right sign. So rev-vdW-DF2 missed our pass mark (0.2 eV and 25%, with differences under 50% off and 85% right in sign). RPBE met it. Trends between faces are barely tested. No measured case had a halogen, a precursor or a large ligand, or was on Mo or a silicide.", "A random 162 steps were searched again on PET-MAD alone, about three times as hard and from another seed. In rev-vdW-DF2 its top was over 0.1 eV lower (about 14% of a typical barrier) in 24, and that much higher in 11. Only 10 of the lower ones were converged saddles that lead to the products, and those were at most 0.5 eV lower.", "As a test of the program alone, VASP made r²SCAN+rVV10 single points on the same structures for 1099 steps of smaller fragments without spin. Its barriers differed from our DFT code's by a mean 0.004 eV (0.6% of their mean size), and by at most 0.03."], "outcome": "The top is a saddle that was converged on DFT's forces, with a negative curvature along its mode. DFT relaxations from its two sides gave the structures before and after it. Those could stop at 0.05 eV/Å, so either may be a shelf and no true minimum.", "top_above_the_reactants_eV": {"rev-vdW-DF2": 1.13, "r²SCAN+rVV10": 1.2, "optB88-vdW": 1.18, "RPBE": 1.38, "range": "0.25 eV, 20% of their mean size (0.07 eV without RPBE)"}, "reaction_energy_eV": {"rev-vdW-DF2": -0.73, "r²SCAN+rVV10": -0.77, "optB88-vdW": -0.71, "RPBE": -0.39, "range": "0.38 eV, 58% of their mean size (0.06 eV without RPBE)", "signs": "agree"}, "rates": {"about": "By transition-state theory, at kT/h over the highest in free energy of the top and the two sides, with no tunnelling, diffusion or count of equivalent paths. Where two fragments meet, a constant is per site, and is to be multiplied by both coverages. The adsorbate's atoms vibrate harmonically on a rigid slab, with imaginary modes and those under 50 cm⁻¹ raised to that, which understates the entropy of what is loosely bound.", "°C": [200, 300, 400], "forward": {"rev-vdW-DF2_zero_point_change_to_the_top_eV": -0.15, "rev-vdW-DF2_prefactor_over_the_top_at_300_°C_per_s": "8.9e+11", "log10_rate_constant_per_s": {"rev-vdW-DF2": [1.5, 3.3, 4.6], "r²SCAN+rVV10": [0.7, 2.7, 4.1], "optB88-vdW": [1.0, 2.9, 4.2], "RPBE": [-1.2, 1.1, 2.7], "range": [2.7, 2.2, 1.9], "range_without_RPBE": [0.8, 0.6, 0.5]}}, "backward": {"rev-vdW-DF2_zero_point_change_to_the_top_eV": -0.08, "rev-vdW-DF2_prefactor_over_the_top_at_300_°C_per_s": "1.4e+13", "log10_rate_constant_per_s": {"rev-vdW-DF2": [-6.0, -2.6, -0.2], "r²SCAN+rVV10": [-7.2, -3.6, -1.0], "optB88-vdW": [-6.3, -2.9, -0.4], "RPBE": [-5.1, -1.8, 0.5], "range": [2.1, 1.8, 1.5], "range_without_RPBE": [1.2, 1.0, 0.8]}}}, "in_rev-vdW-DF2": {"apart": {"OH*": "O to 1 Hf", "H*": "H to 2 Hf", "O*": "O to 2 Hf and 1 Si"}, "along_the_path": {"before": {"eV_against_the_top_on_the_structures_mesh": -0.85, "parting_O1–H2_Å": 0.98, "bonded": "O to 2 Hf"}, "top": {"eV_against_the_top_on_the_structures_mesh": 0.0, "parting_O1–H2_Å": 1.38, "bonded": "O to 2 Hf; H to 1 Si"}, "after": {"eV_against_the_top_on_the_structures_mesh": -0.92, "parting_O1–H2_Å": 2.42, "bonded": "O to 2 Hf and 1 Si; H to 1 Si"}}, "at_the_top": {"bonds_to_the_slab_Å": {"O1–Hf(s)": [2.07, 2.12], "H2–Si(s)": [1.69]}, "bader_charge_e": -1.23, "bader_charges_e": {"O1": -1.14, "H2": -0.09}, "work_function_eV": {"clean": 4.4, "with_it": 4.51}, "d_band_centre_of_the_bonded_atoms_when_clean_eV": 1.43, "largest_move_of_a_slab_atom_Å": 0.32, "wavenumbers_cm-1": "1385i 239 321 489 615 1051", "structure_Å": "O1 0.00 0.00 0.78; H2 0.49 1.27 0.97; Hf(s) 1.42 -0.35 -0.76; Hf(s) -1.43 0.98 -0.35; Si(s) 0.84 2.63 0.03"}}, "run_times": ["a search for a fragment's poses with the learned potential PET-MAD (50 atoms): 71 s on 16 vCPUs (AMD EPYC).", "a search for a step's saddles with the learned potential PET-MAD (50 atoms): 404 s on 16 vCPUs (AMD EPYC).", "rev-vdW-DF2 search for a saddle and its ends in our DFT code, with the learned potential PET-MAD choosing the steps, 2 runs (50 atoms): 307 to 667 s each on 16 vCPUs (AMD EPYC).", "rev-vdW-DF2 relaxation of a slab in our DFT code (48 atoms): 69 s on 16 vCPUs (Intel Xeon).", "rev-vdW-DF2 single point on a slab in our DFT code, with a search for lower electronic states, 3 runs (48 to 50 atoms): 19 to 487 s each on 16 vCPUs (AMD EPYC, Intel Xeon).", "r²SCAN+rVV10 single point on a slab in our DFT code, with a search for lower electronic states, 2 runs (48 to 50 atoms): 219 to 279 s each on 16 vCPUs (Intel Xeon).", "optB88-vdW single point on a slab in our DFT code, with a search for lower electronic states, 2 runs (48 to 50 atoms): 36 to 44 s each on 16 vCPUs (AMD EPYC, Intel Xeon).", "RPBE single point on a slab in our DFT code, with a search for lower electronic states, 2 runs (48 to 50 atoms): 28 to 40 s each on 16 vCPUs (AMD EPYC, Intel Xeon).", "searches for saddles and their ends with a learned potential, and not DFT (50 atoms): 14 s on one shared H100.", "rev-vdW-DF2 force constants of an adsorbate by finite differences in our DFT code (50 atoms): 122 s on 16 vCPUs (AMD EPYC)."]}